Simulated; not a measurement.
{"material": "amorphous Hf₆₄Mg₁₉Nb₁₀Al₇ oxide", "nominal_atomic_percent": {"Al": 2.48, "Hf": 22.65, "Mg": 6.73, "Nb": 3.54, "O": 64.6}, "how_its_cells_were_made": "The learned potential PET-MAD-S 1.6 cooled 6 melts of about 101 atoms (starting temperature 4000 to 4500 K) at 87 to 98 K/ps, with its pressure corrected to DFT's, to 45% of their starting temperature, and then to 300 K in a few ps. VASP, in r²SCAN+rVV10 without spin, then relaxed each glass's atoms and volume at 0 K. Springs kept the hot anions from pairing. So fast a quench leaves more disorder than a real glass has, and the composition may really crystallise or unmix.", "cell": "Number 1 of 6. One cell's values scatter about the glass's.", "atoms_in_the_cell": {"Al": 2, "Hf": 23, "Mg": 7, "Nb": 4, "O": 66}, "structure": {"method": "A learned potential's quench, last relaxed in r²SCAN+rVV10 by our DFT code.", "cubic_cell_side_angstrom": 10.629, "positions_angstrom": {"Al": [[2.13, 1.98, 9.99], [7.32, 2.05, 6.99]], "Hf": [[7.37, 2.54, 1.38], [9.24, 3.07, 4.4], [5.15, 4.37, 3.43], [0.25, 6.74, 8.93], [10.52, 0.81, 7.43], [9.11, 8.39, 1.72], [5.91, 9.58, 1.38], [9.67, 4.15, 7.39], [4.91, 6.06, 6.01], [2.7, 4.55, 8.06], [3.58, 7.31, 9.29], [3.1, 10.47, 2.63], [5.74, 8.64, 4.32], [2.41, 3.36, 4.57], [10.61, 9.14, 4.36], [3.56, 1.51, 6.87], [8.47, 8.52, 6.55], [7.68, 6.13, 4.19], [3.06, 4.63, 0.68], [8.18, 10.62, 9.75], [10.17, 3.38, 10.44], [5.83, 1.22, 4.49], [2.72, 9.26, 5.84]], "Mg": [[4.39, 6.98, 2.0], [0.14, 6.41, 5.71], [4.8, 1.46, 10.33], [9.88, 0.85, 1.72], [7.61, 5.62, 1.13], [6.58, 7.74, 9.58], [1.62, 2.71, 2.1]], "Nb": [[0.8, 9.65, 10.16], [5.76, 9.86, 7.64], [0.73, 6.16, 2.34], [6.09, 4.37, 9.02]], "O": [[0.37, 8.02, 2.61], [6.38, 10.34, 3.26], [3.35, 6.4, 7.47], [1.74, 0.47, 6.44], [1.87, 8.43, 9.07], [8.8, 2.12, 2.7], [8.27, 0.92, 7.89], [0.99, 5.67, 4.04], [7.29, 4.63, 2.84], [8.85, 1.74, 10.58], [9.98, 9.88, 8.68], [5.18, 8.04, 8.19], [4.96, 5.14, 1.53], [2.01, 5.98, 9.65], [3.22, 2.57, 0.65], [5.42, 6.55, 3.77], [7.58, 3.65, 7.81], [9.74, 10.02, 0.49], [0.51, 3.05, 3.83], [7.5, 8.92, 8.28], [9.71, 10.06, 5.97], [5.82, 2.46, 2.87], [4.24, 5.15, 9.67], [3.86, 10.09, 7.43], [9.56, 7.08, 7.41], [6.7, 9.79, 5.9], [7.52, 2.1, 5.24], [9.14, 4.9, 5.34], [1.78, 9.94, 1.08], [4.26, 10.45, 4.72], [9.43, 9.98, 3.0], [3.08, 4.03, 2.77], [9.9, 2.44, 6.18], [6.04, 2.99, 10.26], [2.52, 1.54, 3.35], [2.3, 3.13, 6.63], [1.38, 0.59, 9.15], [8.44, 4.04, 0.56], [1.14, 8.11, 5.92], [4.35, 0.12, 1.03], [1.69, 3.64, 9.58], [4.25, 7.99, 5.56], [7.29, 7.89, 2.81], [0.8, 4.48, 1.25], [3.65, 5.0, 4.99], [5.68, 1.29, 6.9], [9.3, 7.59, 4.77], [4.26, 2.46, 5.06], [9.82, 5.08, 9.25], [6.34, 4.8, 5.17], [4.43, 8.79, 2.71], [1.9, 9.59, 4.0], [9.28, 6.31, 2.06], [6.0, 0.07, 9.29], [2.5, 6.48, 1.63], [6.93, 5.84, 9.75], [0.82, 5.23, 7.23], [10.29, 2.61, 8.52], [0.68, 1.86, 0.69], [6.9, 7.29, 5.75], [4.91, 7.88, 0.2], [7.56, 8.76, 0.3], [3.6, 2.03, 8.78], [10.4, 7.74, 10.57], [6.97, 0.61, 0.87], [4.97, 4.41, 7.47]]}}, "density": {"method": "The volume that VASP's r²SCAN+rVV10 gave after the learned potential's quench.", "known_error": "It was 4% from the measured density (root mean square) in 45 oxide glasses and dense films.", "g_per_cm3": 7.96}, "thermal_conductivity": {"method": "Calculated by the harmonic theory of Allen and Feldman, in r²SCAN+rVV10 without spin, by our plane-wave PAW DFT code. That relaxed the cell's atoms again at its volume, to 0.003 eV/Å, and found its force constants by perturbation theory, at 500 eV and Γ. They were interpolated to 4×4×4 wavevectors, with the long-ranged forces of the Born charges. A mode's diffusivity sums its couplings to the others by the heat flux, and we gave that sum's delta function a Gaussian's standard deviation of 1.2 meV, which is four spacings of the lower half of the modes. The modes have Bose–Einstein statistics, and the structure is frozen at every temperature. Anharmonicity, the long free paths of sound waves, any electrons' heat and a film's interfaces are left out.", "known_error": "It usually reads low, and it failed its check on films. For about 55 bulk oxide glasses at room temperature, it gave a median 0.8 of the measured value, and 0.65 to 1.1 for eight in ten. About a quarter of those were measured as diffusivities, which we multiplied by our own heat capacities. For 19 oxide and nitride films the median was 0.8 too, but that range was 0.5 to 1.6, and it predicted the changes between one laboratory's films no better than assuming none. In–Zn and In–Ga–Zn oxides read 0.45 to 0.75, and no oxide of Hf or Zr could be checked. Other temperatures are nearly unchecked, and the cold values can be much lower still, as Si₃N₄'s was at 100 K.", "at_300_k_w_per_m_k": 0.885, "along_x_y_and_z_at_300_k_w_per_m_k": [0.898, 0.896, 0.861], "by_temperature_w_per_m_k": {"100 K": 0.392, "150 K": 0.572, "200 K": 0.711, "250 K": 0.812, "300 K": 0.885, "400 K": 0.977, "500 K": 1.03, "600 K": 1.06}}, "dielectric_response": {"method": "Perturbation theory in r²SCAN+rVV10 by our DFT code, on a shifted 2×2×2 mesh, with the ions' part from the harmonic modes at Γ. One soft mode can dominate that part in a cell.", "known_error": "These weren't themselves checked against measurements. In 356 oxide cells both constants were a median 2% above those of a method in VASP, whose static constant erred by about 25% against measured oxides. That one was 1.6 to 1.8 times too high for five of nine films with much La or Zr, and only 0.4 to 0.6 of the four highest measured constants, those of Nb₂O₅, SrTa₂O₆, LaLuO₃ and a bismuth borate.", "electronic_dielectric_constant": 4.29, "static_dielectric_constant": 19.1, "mean_born_charges_e": {"Al": 2.98, "Hf": 4.99, "Mg": 2.17, "Nb": 5.47, "O": -2.39}}, "run_times": ["r²SCAN+rVV10 relaxation, perturbation theory with a field and Allen–Feldman sums in our DFT code (102 atoms): 754 s on 16 vCPUs (AMD EPYC)."]}